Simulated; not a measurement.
{"material": "Hf₅Ge₃ on 6H-SiC(000-1)", "family": "contacts to silicon carbide", "design": {"semiconductor": "6H-SiC", "face": "(000-1)", "contact": "Hf5Ge3"}, "name": "Hf₅Ge₃ on 6H-SiC(000-1)", "semiconductor": "6H-SiC", "semiconductor_face": "(000-1)", "contact": "Hf5Ge3", "contact_structure": "Mn₅Si₃ type", "contact_space_group": "P6_3/mcm", "spin": "none, so any magnetic order is left out", "terminating_element": null, "segregated_element": null, "method": "Periodic cells of alternating semiconductor and contact, each with two interfaces and its own orientation of the contact, which takes the strain. The learned potential PET-MAD chose each cell's endings and arrangement. Our DFT code then relaxed all but the semiconductor's middle in r²SCAN (PAW, 480 eV). A barrier joins r²SCAN's Fermi level to the bulk's HSE06 band edges through the electrostatic potential in that middle, with spin–orbit coupling in the valence edge. It is the named face's, and the interface energy is the mean of that face's and the opposite one's. The interface energy is against the bulk semiconductor and the strained contact, whose strain energy is the learned potential's, at the chemical potentials given, which are in the middle of any range that is left free, and against the pure element for any added atoms. That with no reservoir has each cell at the potentials that favour it least, of those that the two crystals allow. A relaxation has settled once its forces are under 0.12 eV/Å and the next step promises under 0.03 eV, or once they are under 0.35 eV/Å and two steps have gained under 0.03 eV.", "check_against_measurements": {"summary": "This method failed its comparison with measurements on such contacts. Against 8 published barriers of cleanly laid or reacted contacts on bare 6H-SiC, it was 0.39 eV off (root mean square), and 0.18 eV too high on average. Seven more, on oxygen-covered 3C-SiC, were 0.71 eV too low. Over all 15, the difference between two contacts was 0.51 eV off, which is worse than the 0.41 eV of predicting none, and had the right sign in only 12 of 23 pairs that differ by 0.2 eV or more. Most compounds, and interface energies, are unchecked. The calculated gaps are 0.11 to 0.14 eV under the measured ones in Hara's thesis (Kyoto University). So these values are this method's, and aren't known to be a real contact's.", "properties": {}}, "notes": ["with one cell, the barrier is that of the arrangement found, and another search could give a different one", "on this polar face the barrier is rough, as the potential's slope in the semiconductor's middle is followed in a straight line to the face", "every interface is clean and at 0 K; the search lets the outer 3 to 4 Å of each crystal mix, which for a reactive metal can take up most or all of the contact, as that may be only 11 Å thick", "the search is short and can miss the lowest arrangement, and the barriers have no image lowering or band bending", "the k-mesh is shifted to leave out the zone's centre, so states at a band's very edge aren't sampled; a negative barrier means that the Fermi level lies in the band, and its size is rough", "VASP supplied the band edges' small steps from the k-mesh to the true extrema, and the spin–orbit shift", "the search could add or remove outer atoms, so the element that meets the contact needn't be the one that usually ends this face"], "electron_barrier_eV": 0.93, "hole_barrier_eV": 1.98, "hse06_band_gap_eV": 2.91, "interface_energy_J_per_m2": 1.5, "interface_energy_with_no_reservoir_J_per_m2": 1.61, "values_are": "means over the cells", "cells_without_a_result": 0, "barrier_standard_error_eV": 0.27, "barrier_standard_error_is": "from the 0.27 eV by which such a contact's cells usually scatter", "chemical_potentials_against_the_elements_eV": {"Si": -0.36, "C": -0.36, "Hf": -0.59, "Ge": -0.98}, "cells": [{"contact_face": "(0001)", "contact_strains_percent": [2.3, 2.3], "area_angstrom2": 57.4, "formula": "C64Ge16Hf28Si64", "electron_barrier_eV": 0.93, "hole_barrier_eV": 1.98, "interface_energy_J_per_m2": 1.5, "rough_electron_barrier_at_the_opposite_face_eV": 0.66, "k_mesh": [4, 4, 1], "largest_force_eV_per_angstrom": 0.109, "relaxation_settled": true, "thickest_mixed_layer_angstrom": 1.4, "contact_atoms": 44, "contact_atoms_over_3.6_angstrom_from_the_semiconductors": 22, "structure_from_the_learned_potential": {"lattice_angstrom": [[6.153, 5.329, 0.0], [-7.692, 2.664, 0.0], [-4.851, -0.733, 37.988]], "species": ["Hf", "Hf", "Hf", "Ge", "Ge", "Ge", "Hf", "Hf", "Ge", "Ge", "Si", "Hf", "Hf", "Hf", "Si", "Si", "Si", "Si", "Si", "Si", "Si", "C", "C", "C", "C", "C", "C", "C", "Si", "Si", "Si", "Si", "Si", "Si", "Si", "C", "C", "C", "C", "C", "C", "C", "Si", "Si", "Si", "Si", "Si", "Si", "Si", "C", "C", "C", "C", "C", "C", "C", "Si", "Si", "Si", "Si", "Si", "Si", "Si", "C", "C", "C", "C", "C", "C", "C", "Si", "Si", "Si", "Si", "Si", "Si", "Si", "C", "C", "C", "C", "C", "C", "C", "Si", "Si", "Si", "Si", "Si", "Si", "Si", "C", "C", "C", "C", "C", "C", "C", "Si", "Si", "Si", "Si", "Si", "Si", "Si", "C", "C", "C", "C", "C", "C", "C", "Si", "Si", "Si", "Si", "Si", "Si", "Si", "C", "C", "C", "C", "C", "C", "C", "Si", "Si", "Si", "Si", "Si", "Si", "Si", "C", "C", "C", "C", "C", "C", "C", "Hf", "Hf", "Hf", "Ge", "Ge", "Hf", "Hf", "C", "Ge", "Hf", "Ge", "Ge", "Hf", "Hf", "Hf", "Hf", "Ge", "Ge", "Ge", "Hf", "Hf", "Hf", "Hf", "Hf", "Ge", "Ge", "Hf", "Ge", "Hf", "Hf", "Hf", "Hf"], "cartesian_positions_angstrom": [[-1.095, 7.777, -15.214], [-1.887, 2.393, -15.214], [1.566, 3.14, -15.175], [-0.601, 4.876, -15.156], [-4.646, 3.422, -15.154], [3.805, 4.98, -15.151], [1.584, 6.172, -13.781], [-3.07, 5.338, -13.272], [-0.798, 6.653, -12.648], [-3.023, 2.723, -12.65], [2.359, 3.898, -12.622], [-5.844, 3.79, -12.572], [-1.491, 0.501, -12.573], [-0.306, 3.697, -12.56], [-0.0, 1.774, -10.472], [1.571, 4.436, -10.37], [4.608, 4.337, -10.375], [-3.083, 1.806, -10.36], [-1.618, 4.49, -10.37], [-4.531, 4.495, -10.371], [-0.023, 7.086, -10.358], [-1.534, 0.86, -9.859], [-0.021, 3.562, -9.86], [-6.133, 3.572, -9.856], [1.538, 6.218, -9.786], [-3.073, 3.554, -9.676], [-1.54, 6.219, -9.674], [3.072, 3.555, -9.67], [-0.012, 3.558, -7.911], [-1.535, 0.876, -7.909], [-6.144, 3.565, -7.907], [1.539, 6.219, -7.871], [-1.537, 6.217, -7.821], [-3.078, 3.553, -7.822], [3.076, 3.557, -7.819], [-1.529, 2.652, -7.272], [0.008, 0.016, -7.271], [1.522, 2.666, -7.269], [-4.629, 2.665, -7.254], [0.009, 5.319, -7.253], [3.082, 5.344, -7.251], [-3.076, 5.33, -7.213], [-4.622, 2.665, -5.349], [-3.075, 5.33, -5.33], [-1.531, 2.659, -5.358], [0.005, 5.323, -5.348], [0.004, 0.009, -5.358], [1.531, 2.664, -5.356], [3.082, 5.338, -5.347], [-6.154, 3.556, -4.723], [3.071, 3.556, -4.726], [-3.074, 3.546, -4.726], [-1.532, 6.223, -4.726], [-1.534, 0.889, -4.723], [-0.001, 3.55, -4.723], [1.539, 6.218, -4.724], [-6.153, 3.553, -2.831], [3.077, 3.553, -2.831], [-3.077, 3.553, -2.831], [-1.538, 6.217, -2.831], [-1.538, 0.888, -2.831], [0.0, 3.553, -2.831], [1.538, 6.217, -2.831], [0.0, 1.776, -2.204], [1.538, 4.441, -2.204], [-4.615, 4.441, -2.204], [4.615, 4.441, -2.204], [-3.077, 1.776, -2.204], [-1.538, 4.441, -2.204], [0.0, 7.105, -2.204], [0.0, 1.776, -0.317], [1.538, 4.441, -0.317], [-4.615, 4.441, -0.317], [4.615, 4.441, -0.317], [-3.077, 1.776, -0.317], [-1.538, 4.441, -0.317], [0.0, 7.105, -0.317], [-4.615, 2.664, 0.307], [-3.077, 5.329, 0.307], [-1.538, 2.664, 0.307], [0.0, 5.329, 0.307], [0.0, 0.0, 0.307], [1.538, 2.664, 0.307], [3.077, 5.329, 0.307], [-4.615, 2.664, 2.2], [-3.077, 5.329, 2.2], [-1.538, 2.664, 2.2], [0.0, 5.329, 2.2], [0.0, 0.0, 2.2], [1.538, 2.664, 2.2], [3.077, 5.329, 2.2], [0.0, 1.776, 2.831], [1.538, 4.441, 2.831], [-4.615, 4.441, 2.831], [4.615, 4.441, 2.831], [-3.077, 1.776, 2.831], [-1.538, 4.441, 2.831], [0.0, 7.105, 2.831], [-0.001, 1.776, 4.717], [1.536, 4.437, 4.714], [-4.614, 4.437, 4.716], [4.616, 4.441, 4.719], [-3.077, 1.773, 4.716], [-1.537, 4.439, 4.718], [-0.002, 7.103, 4.713], [-6.155, 3.548, 5.345], [3.075, 3.55, 5.34], [-3.072, 3.547, 5.349], [-1.536, 6.216, 5.353], [-1.538, 0.89, 5.355], [-0.002, 3.551, 5.354], [1.533, 6.213, 5.342], [1.528, 6.208, 7.219], [3.071, 3.547, 7.218], [-6.157, 3.548, 7.222], [-3.062, 3.547, 7.23], [-1.535, 6.21, 7.236], [-1.54, 0.9, 7.238], [0.001, 3.545, 7.24], [3.066, 5.334, 7.834], [-4.607, 2.654, 7.833], [-3.08, 5.327, 7.833], [1.539, 2.652, 7.85], [6.147, 5.324, 7.87], [0.003, 5.317, 7.884], [-1.528, 2.671, 7.907], [-4.623, 2.677, 9.699], [3.06, 5.336, 9.706], [-3.097, 5.341, 9.705], [1.544, 2.625, 9.735], [6.086, 5.335, 9.753], [-0.032, 5.284, 9.794], [-1.491, 2.738, 9.834], [3.078, 3.564, 10.343], [-6.156, 3.502, 10.366], [-1.608, 0.931, 10.39], [-3.084, 3.601, 10.411], [-1.58, 6.181, 10.413], [1.507, 6.229, 10.441], [0.083, 3.526, 10.499], [1.746, 4.436, 12.089], [-3.353, 2.079, 12.108], [-0.302, 7.048, 12.115], [-5.485, 4.218, 12.334], [4.612, 5.333, 12.358], [-2.973, 5.282, 12.493], [-0.289, 2.314, 12.92], [1.354, 6.289, 13.473], [-2.37, 3.206, 14.498], [-0.144, 5.083, 14.631], [1.916, 3.198, 14.669], [-1.698, 7.394, 14.675], [-5.172, 2.868, 14.751], [3.155, 5.747, 14.748], [-3.292, 5.459, 15.844], [-0.225, 1.935, 15.94], [-1.059, 4.296, 17.32], [-5.418, 4.126, 17.353], [4.312, 5.326, 17.353], [-0.632, 7.031, 17.363], [-3.234, 2.406, 17.342], [1.712, 4.322, 17.363], [-3.285, 5.471, 18.69], [-0.206, 1.921, 18.727], [-1.642, 7.4, 20.088], [1.92, 3.262, 20.088], [-0.241, 5.001, 20.071], [-2.432, 3.087, 20.091], [3.287, 5.683, 20.09], [-5.21, 3.063, 20.092], [-3.285, 5.477, 21.436], [-0.201, 1.915, 21.558]]}, "structure_relaxed_in_r2scan": {"lattice_angstrom": [[6.153, 5.329, 0.0], [-7.692, 2.664, 0.0], [-4.906, -0.725, 38.09]], "species": ["Hf", "Hf", "Hf", "Ge", "Ge", "Ge", "Hf", "Hf", "Ge", "Ge", "Si", "Hf", "Hf", "Hf", "Si", "Si", "Si", "Si", "Si", "Si", "Si", "C", "C", "C", "C", "C", "C", "C", "Si", "Si", "Si", "Si", "Si", "Si", "Si", "C", "C", "C", "C", "C", "C", "C", "Si", "Si", "Si", "Si", "Si", "Si", "Si", "C", "C", "C", "C", "C", "C", "C", "Si", "Si", "Si", "Si", "Si", "Si", "Si", "C", "C", "C", "C", "C", "C", "C", "Si", "Si", "Si", "Si", "Si", "Si", "Si", "C", "C", "C", "C", "C", "C", "C", "Si", "Si", "Si", "Si", "Si", "Si", "Si", "C", "C", "C", "C", "C", "C", "C", "Si", "Si", "Si", "Si", "Si", "Si", "Si", "C", "C", "C", "C", "C", "C", "C", "Si", "Si", "Si", "Si", "Si", "Si", "Si", "C", "C", "C", "C", "C", "C", "C", "Si", "Si", "Si", "Si", "Si", "Si", "Si", "C", "C", "C", "C", "C", "C", "C", "Hf", "Hf", "Hf", "Ge", "Ge", "Hf", "Hf", "C", "Ge", "Hf", "Ge", "Ge", "Hf", "Hf", "Hf", "Hf", "Ge", "Ge", "Ge", "Hf", "Hf", "Hf", "Hf", "Hf", "Ge", "Ge", "Hf", "Ge", "Hf", "Hf", "Hf", "Hf"], "cartesian_positions_angstrom": [[-1.066, 7.794, -15.233], [-1.906, 2.406, -15.233], [1.589, 3.16, -15.232], [-0.594, 4.892, -15.23], [-4.632, 3.431, -15.261], [3.826, 4.985, -15.227], [1.592, 6.196, -13.845], [-3.043, 5.345, -13.468], [-0.798, 6.65, -12.675], [-3.013, 2.746, -12.677], [2.373, 3.915, -12.672], [-5.81, 3.83, -12.646], [-1.486, 0.462, -12.605], [-0.33, 3.696, -12.587], [0.008, 1.768, -10.486], [1.599, 4.416, -10.401], [4.618, 4.352, -10.382], [-3.087, 1.835, -10.376], [-1.614, 4.475, -10.383], [-4.564, 4.483, -10.379], [-0.051, 7.067, -10.369], [-1.547, 0.876, -9.837], [-0.004, 3.561, -9.843], [-6.147, 3.543, -9.815], [1.537, 6.214, -9.812], [-3.084, 3.565, -9.676], [-1.55, 6.204, -9.668], [3.084, 3.545, -9.674], [-0.007, 3.553, -7.905], [-1.538, 0.881, -7.901], [-6.152, 3.554, -7.89], [1.537, 6.215, -7.885], [-1.546, 6.208, -7.823], [-3.083, 3.559, -7.827], [3.081, 3.551, -7.826], [-1.533, 2.657, -7.262], [-0.001, 0.007, -7.256], [1.526, 2.661, -7.258], [-4.627, 2.658, -7.247], [0.008, 5.318, -7.25], [3.078, 5.34, -7.25], [-3.08, 5.327, -7.2], [-4.622, 2.661, -5.35], [-3.078, 5.328, -5.328], [-1.534, 2.66, -5.356], [0.005, 5.322, -5.351], [-0.001, 0.005, -5.353], [1.531, 2.662, -5.354], [3.078, 5.336, -5.351], [-6.155, 3.554, -4.721], [3.071, 3.555, -4.72], [-3.077, 3.546, -4.721], [-1.534, 6.219, -4.721], [-1.538, 0.888, -4.72], [-0.002, 3.55, -4.72], [1.538, 6.216, -4.72], [-6.153, 3.553, -2.831], [3.077, 3.553, -2.831], [-3.077, 3.553, -2.831], [-1.538, 6.217, -2.831], [-1.538, 0.888, -2.831], [0.0, 3.553, -2.831], [1.538, 6.217, -2.831], [0.0, 1.776, -2.204], [1.538, 4.441, -2.204], [-4.615, 4.441, -2.204], [4.615, 4.441, -2.204], [-3.077, 1.776, -2.204], [-1.538, 4.441, -2.204], [0.0, 7.105, -2.204], [0.0, 1.776, -0.317], [1.538, 4.441, -0.317], [-4.615, 4.441, -0.317], [4.615, 4.441, -0.317], [-3.077, 1.776, -0.317], [-1.538, 4.441, -0.317], [0.0, 7.105, -0.317], [-4.615, 2.664, 0.307], [-3.077, 5.329, 0.307], [-1.538, 2.664, 0.307], [0.0, 5.329, 0.307], [0.0, 0.0, 0.307], [1.538, 2.664, 0.307], [3.077, 5.329, 0.307], [-4.615, 2.664, 2.2], [-3.077, 5.329, 2.2], [-1.538, 2.664, 2.2], [0.0, 5.329, 2.2], [0.0, 0.0, 2.2], [1.538, 2.664, 2.2], [3.077, 5.329, 2.2], [0.0, 1.776, 2.831], [1.538, 4.441, 2.831], [-4.615, 4.441, 2.831], [4.615, 4.441, 2.831], [-3.077, 1.776, 2.831], [-1.538, 4.441, 2.831], [0.0, 7.105, 2.831], [0.002, 1.774, 4.72], [1.538, 4.436, 4.716], [-4.611, 4.435, 4.718], [4.617, 4.439, 4.721], [-3.074, 1.772, 4.719], [-1.535, 4.438, 4.719], [0.001, 7.102, 4.714], [-6.151, 3.546, 5.343], [3.077, 3.548, 5.338], [-3.069, 3.546, 5.346], [-1.533, 6.215, 5.347], [-1.534, 0.888, 5.352], [0.001, 3.548, 5.35], [1.535, 6.212, 5.338], [1.534, 6.205, 7.22], [3.074, 3.544, 7.22], [-6.15, 3.546, 7.229], [-3.057, 3.544, 7.234], [-1.53, 6.207, 7.235], [-1.536, 0.896, 7.245], [0.004, 3.542, 7.243], [3.068, 5.327, 7.824], [-4.599, 2.652, 7.835], [-3.074, 5.324, 7.833], [1.543, 2.65, 7.85], [6.157, 5.321, 7.865], [0.006, 5.316, 7.874], [-1.526, 2.666, 7.905], [-4.62, 2.671, 9.708], [3.068, 5.323, 9.7], [-3.091, 5.342, 9.707], [1.545, 2.632, 9.749], [6.105, 5.328, 9.757], [-0.027, 5.278, 9.787], [-1.49, 2.72, 9.848], [3.09, 3.564, 10.337], [-6.14, 3.509, 10.363], [-1.598, 0.896, 10.361], [-3.083, 3.601, 10.425], [-1.565, 6.181, 10.407], [1.516, 6.218, 10.424], [0.072, 3.525, 10.497], [1.77, 4.444, 12.124], [-3.355, 2.093, 12.144], [-0.303, 7.043, 12.169], [-5.517, 4.238, 12.342], [4.66, 5.39, 12.325], [-2.962, 5.299, 12.468], [-0.285, 2.379, 12.995], [1.378, 6.3, 13.485], [-2.382, 3.248, 14.533], [-0.126, 5.12, 14.704], [1.89, 3.214, 14.71], [-1.694, 7.399, 14.72], [-5.178, 2.912, 14.76], [3.223, 5.708, 14.725], [-3.314, 5.48, 15.908], [-0.257, 1.949, 15.973], [-1.078, 4.314, 17.397], [-5.458, 4.166, 17.403], [4.298, 5.351, 17.394], [-0.638, 7.048, 17.436], [-3.273, 2.426, 17.373], [1.688, 4.396, 17.401], [-3.309, 5.502, 18.739], [-0.237, 1.938, 18.765], [-1.69, 7.432, 20.14], [1.896, 3.258, 20.125], [-0.267, 5.024, 20.118], [-2.457, 3.124, 20.117], [3.253, 5.71, 20.094], [-5.229, 3.04, 20.112], [-3.314, 5.49, 21.489], [-0.242, 1.945, 21.58]]}}], "notes_on_the_results": {"notes": ["the search could add or remove atoms at the chemical potentials given, as if from a reservoir, and the interface energy includes what that gained; had the two crystals been their only source, with pure elements left over, the same cells would give 1.61 J/m², or less if those elements reacted in turn"]}, "run_times": ["structure search with the learned potential PET-MAD (172 atoms): 945 s on 16 vCPUs (AMD EPYC).", "r²SCAN relaxation in our DFT code (172 atoms): 178 s on 16 vCPUs (AMD EPYC).", "r²SCAN single point in our DFT code (172 atoms): 2,146 s on 16 vCPUs (Intel Xeon)."]}